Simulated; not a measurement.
{"formula": "PtO2N2", "space_group": "R-3m", "property": "point defect", "of": {"defect": "interstitial H"}, "method": {"name": "HSE06 supercell at one k-point, with the atoms held where r²SCAN+rVV10 left them after a search in PBEsol, and corrected for its size", "program": "VASP 6.6.1, with our DFT code for the band gap and the permittivities, and pydefect 0.10.1 for the correction"}, "notes": ["Charges from +1 to −1 were calculated, in a supercell of 65 atoms whose images lie 10.2 Å apart. There, at one mean-value k-point, away from Γ, VASP relaxed twelve defect structures with PBEsol, and then, with r²SCAN+rVV10, the best at each charge that the defect held. A relaxation stops, often at its first step in the second functional, once it is predicted to gain under 4 meV more in the first or 8 meV in the second, and that gain is counted. One that runs out of steps may have up to 50 meV left. The size correction (after Kumagai and Oba) uses a static permittivity of 2.6 to 7.6 by axis.", "Only its likeliest places were calculated, so a lower one may have been missed. Only the nearest neighbours are listed, so longer bonds may be left out.", "In such a compound of Pt, HSE06's gap may be too wide as well as too narrow, and the levels' depths err with it.", "The remaining notes are on the crystal's structure and ground state.", "In our tests on compounds of Rh, Ir, Pd, Pt or Au with oxygen or a halogen, the gap in r²SCAN+rVV10 was typically 30 to 50% narrower than HSE06's, which may itself be too wide."], "structure": {"cell": {"a": 3.134, "c": 23.612}, "sites": [["Pt", "3a", 0, 0, 0], ["O", "6c", 0, 0, 0.2942], ["N", "6c", 0, 0, 0.4768]], "relaxed_in": "r²SCAN+rVV10", "starting_structure": "a calculated one from the Alexandria database"}, "values": {"host_band_gap_eV": 3.35, "stable_charges": [1, 0, -1], "transition_levels": [{"charges": "+1/0", "above_valence_band_eV": 2.15, "below_conduction_band_eV": 1.2}, {"charges": "0/-1", "above_valence_band_eV": 2.52, "below_conduction_band_eV": 0.83}]}, "ground_state": {"method": "r²SCAN+rVV10", "program": "our DFT code", "energy_above_hull_meV_per_atom": 73, "magnetic_order": "none"}, "notes_on_the_results": {"notes": ["VASP then ran HSE06 on three of the defect's structures and on the perfect cell, with the atoms held. Those are the states that were stable in r²SCAN or might become so, and the hybrid hasn't tested any other charge. The valence-band top is the perfect cell's highest level, moved by r²SCAN's step from its k-point to the true top, and the gap of 3.3 eV is HSE06's by our DFT code. These values leave out spin–orbit coupling, which widens the ground state's gap by 0.02 eV.", "As the Fermi level rises through the gap, the defect's charge goes from +1 to 0, then −1. (+1/0) lies 2.15 eV above the valence-band top and 1.20 eV below the conduction-band bottom. (0/−1) lies 2.52 eV above the valence-band top and 0.83 eV below the conduction-band bottom.", "Counting from the valence-band top, the study from r²SCAN+rVV10's energies, in the same gap, has (+1/0) at 2.17 eV; (0/−1) at 2.43 eV.", "At a charge of +1, it has 1 O at 0.98 Å. At a charge of 0, with one unpaired electron and 88% of the atoms' spin on one Pt and one O, it has 1 O at 0.98 Å. At a charge of −1, it has 1 O at 1.03 Å."], "on_the_method": {"known_error": "This sort of defect wasn't checked systematically, but donors' levels deeper than 0.1 eV were 0.3 eV from measured ones on average, and anion vacancies' 0.5 eV."}}, "run_times": {"this_property": ["Our DFT code, r²SCAN single point, 2 runs (5 atoms): 5 s (169 k-points) and 7 s (722 k-points) on 4 vCPUs (AMD EPYC).", "Our DFT code, r²SCAN single point with band energies, 4 runs (5 atoms): from 5 s (169 k-points, bands at 15 k-points) to 6 s (169 k-points, bands at 42 k-points) on 4 vCPUs (AMD EPYC), summing to 22 s.", "Our DFT code, HSE06 single point with band energies (5 atoms, 169 k-points, bands at 4 k-points): 29 s on 16 vCPUs (AMD EPYC).", "Our DFT code, r²SCAN DFPT Γ-point phonons, permittivity and Born charges with their ground state (5 atoms, 338 k-points, further k-points of its own for the field's response): 12 s on 16 vCPUs (AMD EPYC).", "pydefect, finite-size charge corrections, 20 runs: 2 to 4 s each on 4 vCPUs (AMD EPYC), summing to 56 s.", "Its runs, timed or not, include those on the perfect crystal, and the semilocal search for the defect's structures."]}}